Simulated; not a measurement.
{"formula": "La4Bi3As", "space_group": "Cmmm", "property": "optical response and colour of a metal", "method": {"name": "r²SCAN+rVV10", "program": "dft", "known_error": "In our tests on 21 metals, its reflectance near 633 nm missed the measured one by 4 percentage points in the median, but by 19 to 28 in copper, TiN and AuAl₂, and in an earlier test by 38 in VN."}, "notes": ["The spectrum is that of independent particles, without local fields or spin–orbit coupling. The free electrons' damping isn't calculated, but taken as 0.1 eV. The transitions between bands are smeared by 0.1 eV, and their lifetimes, which would smooth peaks and dips, are left out.", "A reflectance is a flat surface's at normal incidence, and the colour is that of its mirror reflection in daylight. They and ε are means over polarisations. The film is free-standing and has that mean ε, and the sunlight is AM1.5G. The sphere is far smaller than the wavelength, and a value for a range is a mean over photon energy. The dip is the lowest clear local minimum from 390 to 750 nm, and its place is only rough.", "r²SCAN+rVV10 misplaces the f levels of La, so the transitions from or to them are unreliable."], "caution": "Some of these results are doubtful; see the notes after them.", "values": {"unscreened_plasma_energy_of_free_electrons_eV": null, "polarisation_of_plasmon_and_onset": "none, as they are those of the mean ε", "lowest_plasmon_eV": null, "interband_onset_eV": null, "reflectance_percent": {"450 nm": 40, "550 nm": 36, "633 nm": 34, "650 nm": 35}, "permittivity_at_633_nm": {"ε1": 8.4, "ε2": 8.6}, "dip_in_reflectance": {"wavelength_nm": 610, "reflectance_percent": 33}, "interband_ε2": {"0.5 eV": 6.1, "0.75 eV": 12, "1 eV": 12, "1.25 eV": 12, "1.5 eV": 12, "2 eV": 8.2, "3 eV": 11, "5 eV": 11}, "colour_CIELAB": {"L*": 66, "a*": -2, "b*": -5, "C*": 5}, "sunlight_absorbed_by_an_opaque_piece_percent": 61, "daylight_through_a_10_nm_film_percent": 41, "width_of_hyperbolic_range_eV": 0.0, "absorption_of_a_small_sphere_in_water_um2_per_um3": {"400 to 700 nm": 10, "700 to 1350 nm": 4.9}, "mean_interband_ε2_from_800_to_2500_nm": 11}, "structure": {"cell": {"a": 9.23, "b": 13.032, "c": 4.598}, "sites": [["La", "4g", 0.2373, 0, 0], ["La", "4j", 0, 0.2432, 0.5], ["Bi", "2c", 0.5, 0, 0.5], ["Bi", "4e", 0.25, 0.25, 0], ["As", "2d", 0, 0, 0.5]], "relaxed_in": "r²SCAN+rVV10", "starting_structure": "a calculated one from the Alexandria database"}, "ground_state": {"method": "r²SCAN+rVV10", "program": "dft", "energy_above_hull_meV_per_atom": 29, "magnetic_order": "none"}, "notes_on_the_results": {"notes": ["In this method it is a semimetal, whose few free carriers depend on how the Fermi level is smeared. Their plasma energy comes out about 1.0 eV (0.9 along a, 1.1 along b and 1.0 along c), which is too rough to count as a value, and the plasmon gets none either.", "Up to 8 eV, the mean ε₂ of the transitions between bands has local peaks of 12 at 1.3 eV, 13 at 3.8 eV and 11 at 4.9 eV. It is already over 1 at 0.3 eV, the lowest energy that is looked at, so no onset is given.", "At 633 nm, depending on the polarisation, it reflects 35% along a, 34% along b and 33% along c, a contrast of 2 points.", "The absorption of a small sphere of it in water has no strong, clear peak between 0.5 and 5 eV, but rises to 46 μm² per μm³ by 5 eV. The sphere's plasmon needs ε₁ near −3.5 and a small ε₂.", "The remaining notes are on the crystal's structure and ground state.", "Spin–orbit coupling takes the ground state's density of states at the Fermi level from 0.08 to 0.13 per eV per atom."]}, "run_times": {"this_property": ["r²SCAN+rVV10 single point with independent-particle optics (8 atoms, 240 k-points, 120-point k-mesh for the optics, 175 bands, k·p interpolation between the k-points): 2.6 min on 4 vCPUs (AMD EPYC)."]}}